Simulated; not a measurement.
{"formula": "NbNi3Si2", "space_group": "C2/m", "property": "plasma frequency and Fermi velocity", "method": {"name": "r²SCAN", "program": "The DFT code and BoltzTraP2 26.3.1", "known_error": "In our tests on 28 metals, its plasma frequencies missed the measured ones by 13% in the median and were mostly too high, most of all in the magnets Fe and FeSn, at 1.7 and 2.6 times the measured."}, "notes": ["BoltzTraP2 interpolated the bands from 1897 irreducible k-points. The sums over the Fermi surface are at 300 K, without spin–orbit coupling. The plasma frequency is Drude's, unscreened. All electrons are taken to have one mean free path λ, which isn't calculated. Correlations that make electrons heavier are left out."], "values": {"plasma_frequency_eV": 1.9, "rms_fermi_velocity_1e5_m_per_s": 1.57, "resistivity_times_mean_free_path_1e-16_ohm_m2": 23.5, "lowest_plasma_frequency_eV": 1.62, "highest_plasma_frequency_eV": 2.08, "resistivity_times_mean_free_path_along_best_axis_1e-16_ohm_m2": 19.4, "resistivity_times_mean_free_path_along_worst_axis_1e-16_ohm_m2": 30.4}, "structure": {"cell": {"a": 14.786, "b": 3.6, "c": 8.818, "beta": 108.13}, "sites": [["Nb", "2a", 0, 0, 0], ["Nb", "4i", 0.1505, 0, 0.6958], ["Ni", "2d", 0, 0.5, 0.5], ["Ni", "4i", 0.0398, 0, 0.3418], ["Ni", "4i", 0.2147, 0, 0.3945], ["Ni", "4i", 0.3175, 0, 0.0298], ["Ni", "4i", 0.3784, 0, 0.7984], ["Si", "4i", 0.1976, 0, 0.1341], ["Si", "4i", 0.3615, 0, 0.5402], ["Si", "4i", 0.4622, 0, 0.2083]], "relaxed_in": "r²SCAN", "starting_structure": "a calculated one from the Alexandria database"}, "ground_state": {"method": "r²SCAN", "program": "dft", "energy_above_hull_meV_per_atom": 86, "magnetic_order": "none"}, "notes_on_the_results": {"notes": ["The plasma frequency is 2.08 eV at 27° from [101], 1.96 along b and 1.62 at 2° from [10−1], with a root mean square of 1.90. On their own k-mesh, these sums have 0.69 states per eV and atom at the Fermi level.", "The resistivity times λ is 19.4 × 10⁻¹⁶ Ω m² at 26° from the normal to the ab plane, 23.2 along b and 30.4 along [10−1], with a harmonic mean of 23.5."]}, "run_times": {"this_property": ["r²SCAN single point with band energies, 9 runs (18 atoms, 225 k-points): from 15 s (bands at 109 k-points) to 54 s (bands at 320 k-points) on 16 vCPUs (Intel Xeon), summing to 5.6 min.", "BoltzTraP2, band interpolation and Boltzmann transport, 4 runs (18 atoms, 8 bands): from 4 s (262 irreducible k-points) to 22 s (1,897 irreducible k-points) on 4 vCPUs (Intel Xeon), summing to 38 s.", "Together these used 93 vCPU-minutes."]}}